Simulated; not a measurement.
{"formula": "ZrNi4Ir", "space_group": "F-43m", "property": "relaxed structure and formation energy", "method": {"name": "r²SCAN", "program": "dft", "known_error": "On magnetic metals in our tests, it missed measured formation enthalpies by 0.08 eV per atom and volumes by 2% on average. Its competing phases and elements may have used any of our builds. Put on one zero, their energies agreed within 0.13 meV per atom in nine of ten, but about one magnetic run in fifty ended in another state."}, "notes": ["A learned potential took the relaxation's first steps, and DFT finished it. No distortion of lower symmetry was looked for, except any that an order of spins or orbitals brings, so the crystal may be unstable against one.", "The values with spin–orbit coupling rest on a further run, with no atom moved and the spins started along c. All the others leave it out.", "The hull is built from a list of measured and predicted phases of these elements, in the same method. Most of those were relaxed by a learned potential and then loosely by DFT, which in a few left the potential's cell as it was.", "In our tests the cohesive energies of 22 transition metals missed by 0.4 eV per atom on average, and a compound carries its elements' errors in proportion.", "The states at the Fermi level are averaged over about 0.1 eV.", "The formation energy is relative to ω-Zr (lower in r²SCAN than its usual form), ferromagnetic fcc Ni and fcc Ir.", "Our list of phases has no other structure of this formula, so none was compared."], "caution": "Some of these results are doubtful; see the notes after them.", "structure": {"cell": {"a": 6.707}, "sites": [["Zr", "4a", 0, 0, 0], ["Ni", "16e", 0.6233, 0.6233, 0.6233], ["Ir", "4c", 0.25, 0.25, 0.25]], "relaxed_in": "r²SCAN", "before_relaxation": {"source": "a calculated one, made by putting other elements into a structure from the Materials Project or the Crystallography Open Database and relaxing it with the learned potential PET-OMat", "space_group": "F-43m", "cell": {"a": 6.749}, "sites": [["Zr", "4a", 0, 0, 0], ["Ni", "16e", 0.6238, 0.6238, 0.6238], ["Ir", "4c", 0.25, 0.25, 0.25]]}}, "values": {"formation_energy_eV_per_atom": -0.388, "energy_above_hull_meV_per_atom": 0, "cohesive_energy_eV_per_atom": 5.63, "band_gap_eV": 0.0, "states_at_fermi_level_per_eV_per_atom": 0.69, "unenhanced_sommerfeld_coefficient_mJ_per_K2_per_mol_of_atoms": 1.62, "density_g_per_cm3": 11.41, "volume_Å3_per_atom": 12.57, "magnetic_order": "ferromagnetic", "kind_of_order_is_decided_in_this_method": true, "net_moment_μB_per_formula_unit": 1.66, "formation_energy_with_spin_orbit_eV_per_atom": -0.393, "band_gap_with_spin_orbit_eV": 0.0, "states_at_fermi_level_with_spin_orbit_per_eV_per_atom": 0.59, "dimensions_of_bonding": 3, "is_polar": false, "nearest_neighbours_Å": {"Ni–Ni": 2.34, "Ni–Ir": 2.78, "Zr–Ni": 2.78}, "neighbours": {"Zr": "12 Ni at 2.78 Å and 4 Ir at 2.90 Å", "Ni": "6 Ni (3 at 2.34 and 3 at 2.40 Å), 3 Ir at 2.78 Å and 3 Zr at 2.78 Å [icosahedron]", "Ir": "12 Ni at 2.78 Å and 4 Zr at 2.90 Å"}, "lowest_mixture_of_other_formulas": [{"formula": "ZrNi5", "space_group": "F-43m", "share_of_atoms": 0.667, "formation_energy_eV_per_atom": -0.302, "structure_is_from": "the Materials Project"}, {"formula": "ZrIr3", "space_group": "Pm-3m", "share_of_atoms": 0.222, "formation_energy_eV_per_atom": -0.802, "structure_is_from": "the Materials Project"}, {"formula": "Ni", "share_of_atoms": 0.111}], "energy_above_that_mixture_meV_per_atom": -9}, "notes_on_the_results": {"notes": ["The relaxed crystal is itself among the listed phases, one from Alexandria.", "DFT often gives a metal weak moments that the real one lacks, so this one's may not be real."]}, "run_times": {"relaxation_and_ground_state": ["r²SCAN single point, 10 runs: from 6 s (6 atoms, 9×9×9 k-mesh, light settings) to 62 s (12 atoms, 432 k-points, spin-polarised, light settings) on 4 vCPUs (AMD EPYC), summing to 2.9 min.", "r²SCAN single point, 4 runs (12 atoms, spin-polarised): from 9 s (432 k-points, light settings) to 45 s (864 k-points) on 16 vCPUs (AMD EPYC), summing to 90 s.", "r²SCAN relaxation (6 atoms, 8×8×8 k-mesh, spin-polarised, 4 steps): 13 s on 4 vCPUs (AMD EPYC).", "r²SCAN relaxation (12 atoms, 256 k-points, spin-polarised, 4 steps): 14 s on 16 vCPUs (AMD EPYC).", "r²SCAN single point (12 atoms, 432 k-points, spin-polarised, light settings): 4.1 min on 4 vCPUs (AMD EPYC).", "r²SCAN single point (12 atoms, 432 k-points, spin-polarised, light settings): 5.3 min on 16 vCPUs (AMD EPYC).", "r²SCAN single point with band energies (6 atoms, 12×12×12 k-mesh, bands at 108 k-points, spin-polarised): 25 s on 4 vCPUs (AMD EPYC).", "r²SCAN single point with density of states (6 atoms, 6×6×6 k-mesh, 12×12×12 k-mesh for the density of states, spin-polarised): 17 s on 4 vCPUs (AMD EPYC).", "r²SCAN+SOC single point with density of states (6 atoms, 6×6×6 k-mesh, 12×12×12 k-mesh for the density of states): 23 s on 16 vCPUs (AMD EPYC).", "Together these used 2.5 vCPU-hours."]}}